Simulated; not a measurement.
{"formula": "Cu2BeSiS4", "space_group": "I-42m", "property": "point defect", "of": {"defect": "Al on Be's site"}, "method": {"name": "DD-RSH-CAM supercell at one k-point, with the atoms held where r²SCAN left them after a search in PBEsol, and corrected for its size", "program": "VASP 6.6.1, with our DFT code for the band gap and the permittivities, and pydefect 0.10.1 for the correction", "known_error": "Seventeen donors' levels were 0.19 eV from measured ones on average, but the six deeper than 0.1 eV were 0.4 off and the worst 1.7."}, "notes": ["Charges from +1 to −1 were calculated, in a supercell of 48 atoms whose images lie 9.5 Å apart. There, at one mean-value k-point, away from Γ, VASP relaxed ten defect structures with PBEsol, and then, with r²SCAN, the best at each charge that the defect held. A relaxation stops, often at its first step in the second functional, once it is predicted to gain under 4 meV more in the first or 8 meV in the second, and that gain is counted. One that runs out of steps may have up to 50 meV left. The size correction (after Kumagai and Oba) uses a static permittivity of 8.3 to 8.8 by axis.", "Only the nearest neighbours are listed, so longer bonds may be left out.", "The remaining notes are on the crystal's structure and ground state.", "r²SCAN puts Cu's and Ag's filled d levels too high, so such a compound's gap is typically 0.6 to 1.1 eV too narrow, and can close."], "caution": "Some of these results are doubtful; see the notes after them.", "structure": {"cell": {"a": 5.005, "c": 10.596}, "sites": [["Cu", "4d", 0, 0.5, 0.25], ["Be", "2a", 0, 0, 0], ["Si", "2b", 0, 0, 0.5], ["S", "8i", 0.2493, 0.2493, 0.1158]], "relaxed_in": "r²SCAN", "starting_structure": "a calculated one, made by putting other elements into a structure from the Materials Project or the Crystallography Open Database and relaxing it with the learned potential PET-OMat"}, "values": {"host_band_gap_eV": 3.29, "stable_charges": [1, -1], "transition_levels": [{"charges": "+1/-1", "above_valence_band_eV": 2.63, "below_conduction_band_eV": 0.66}]}, "ground_state": {"method": "r²SCAN", "program": "our DFT code", "energy_above_hull_meV_per_atom": 35, "magnetic_order": "none"}, "notes_on_the_results": {"notes": ["VASP then ran DD-RSH-CAM on three of the defect's structures and on the perfect cell, with the atoms held. Those are the states that were stable in r²SCAN or might become so, and the hybrid hasn't tested any other charge. The valence-band top is the perfect cell's highest level, moved by r²SCAN's step from its k-point to the true top, and the gap of 3.3 eV is DD-RSH-CAM's by our DFT code. DD-RSH-CAM's share of exact exchange falls from 100% at short range to 15% at long range, which is the inverse of the crystal's electronic permittivity, and is half way between at 0.4 Å. In our tests DD-RSH-CAM gives Cu₂O its measured gap, but makes those of CuCl, CuBr and CuI 0.5 to 0.8 eV too wide.", "As the Fermi level rises through the gap, the defect's charge goes from +1 to −1. (+1/−1) lies 2.63 eV above the valence-band top and 0.66 eV below the conduction-band bottom. It takes more than one electron at once (negative U), and there the charge 0 lies 0.13 eV higher.", "Counting from the valence-band top, the study from r²SCAN's energies, in HSE06's gap of 2.7 eV, has (+1/0) at 2.14 eV; (0/−1) at 2.29 eV. That puts (+1/0) 0.57 eV and (0/−1) 0.42 eV below HSE06's conduction-band bottom. That study's energy at a charge of 0 isn't plain r²SCAN's, whose self-interaction tends to spread a carrier. The trapped electron's energy is taken from its orbital, as calculated in the same structure without that carrier. Not all of that study's levels are settled.", "At a charge of +1, it has 4 S at 2.25 Å, where Be had 4 S at 2.15 Å. At a charge of −1, it has 4 S at 2.25 to 2.61 Å and 1 Si at 2.44 Å, where Be had 4 S at 2.15 Å, and lies 0.6 Å off the site.", "With self-interaction taken out, the study in r²SCAN traps an electron 0.57 eV from the conduction-band bottom, at a charge of 0. Methods can differ by half an eV or more on such a carrier, even on one structure.", "The remaining notes are on the crystal's structure and ground state.", "The crystal lies 35 meV per atom above another structure of this formula, one from our own calculations in space group I-4."]}, "run_times": {"this_property": ["Our DFT code, r²SCAN DFPT permittivity and Born charges with their ground state (8 atoms, 128 k-points, further k-points of its own for the field's response): 28 s on 4 vCPUs (AMD EPYC).", "Our DFT code, RPA@r²SCAN dielectric matrix at one q-point with its ground state (8 atoms, 9 k-points, 1,191 empty bands, 150 eV screening cutoff): 43 s on 16 vCPUs (Intel Xeon).", "Our DFT code, DD-RSH-CAM single point (8 atoms, 75 k-points): 33 s on 16 vCPUs (Intel Xeon).", "Our DFT code, DD-RSH-CAM's screened stand-in single point with band energies (8 atoms, 75 k-points, bands at 4 k-points): 59 s on 16 vCPUs (Intel Xeon).", "Our DFT code, r²SCAN single point (8 atoms, 75 k-points): 7 s on 4 vCPUs (AMD EPYC).", "Our DFT code, HSE06 single point with band energies (8 atoms, 75 k-points, bands at 4 k-points): 46 s on 16 vCPUs (AMD EPYC).", "Our DFT code, r²SCAN single point with band energies (8 atoms, 147 k-points, bands at 4 k-points): 11 s on 4 vCPUs (AMD EPYC).", "Our DFT code, r²SCAN DFPT Γ-point phonons, permittivity and Born charges with their ground state (8 atoms, 128 k-points, further k-points of its own for the field's response): 20 s on 16 vCPUs (AMD EPYC).", "pydefect, finite-size charge corrections, 18 runs: 2 to 3 s each on 4 vCPUs, summing to 44 s.", "Its runs, timed or not, include those on the perfect crystal, and the semilocal search for the defect's structures."]}}